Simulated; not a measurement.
{"property": "core-level binding energies and their shifts (XPS)", "surface": "bare C54-TiSi₂(001)", "species": "GeH4 (germane), after a reaction on the surface. It is split into GeH3 (bonded to the surface's Si and Ti) and H (bonded to the surface's Si and Ti). Within the adsorbate 1 Ge–H bond opened.", "structure_from": "r²SCAN+rVV10 in our DFT code relaxed it, after a search with a learned potential. That search was for the whole adsorbate and met this product on the way, so other products may lie lower, and the barrier to it wasn't calculated. In that functional it lies at -1.32 eV from the clean slab and the free adsorbate.", "series": ["Core levels of the products of the adsorption of the hydrides of Ge, As, Se and Br on bare C54-TiSi₂(001), changing the element", "Core levels of the products of the adsorption of the compounds MH4 on bare C54-TiSi₂(001), changing the central atom M", "Core levels of the products of the adsorption of GeH4 on bare silicides and aluminides, changing the compound"], "slab": "The slab was cut from the bulk crystal, with 4 atomic layers. The lowest 2 are held at the bulk's places. Here its cell has 32 Ti, 64 Si, Ge and 4 H in all, on 1.57 nm², which makes 0.64 of the added species per nm². This four-layer slab takes a slight (2×1) distortion, which is calculated and not a measured one. The clean face is metastable, as a rearranged form of a slab of 96 atoms lies about 1.1 eV lower in r²SCAN+rVV10.", "definition": "A binding energy is the energy that takes one electron out of that atom's core shell, with the other electrons relaxed and the nuclei held, as in the main line of an X-ray photoelectron spectrum (XPS). It counts from the Fermi level. For a shift from a gas, the clean face's work function is added. A shift is this line less the other, so that a positive one is a higher binding energy. Its initial-state part is the change in the depth of the shell's Kohn–Sham level without a hole, and its final-state part is the rest, which is negative where the hole is better screened. Satellites, multiplets and vibrations are left out.", "method": "Plane-wave PAW DFT in VASP 6.6.1, in r²SCAN, RPBE and PBEsol, all on that one structure, with a cutoff of 450 eV, real-space projectors, Gaussian smearing of 0.15 eV, a Γ-centred 3×3 mesh, and the Coulomb kernel cut off across the vacuum. The PAW files are Ti_sv, Si_GW, Ge_d and H. Each energy is the difference of two self-consistent total energies, with and without the hole (ΔSCF). The hole is spherical and has no spin, and the rest of the core is frozen. The runs have no spin. The electron goes to the Fermi level. Our own classical correction, for a charge and its mirror image with the calculated dipole, takes out the repulsion of the hole's periodic images. Ge's 3d shell is in the valence, so a hole in its 3p shell stands in for one in 3d. Charges are Bader's, from critic2, and count the hole's own. They're only a rough guide to a shift, since a hole makes its atom's basin swell, and the border between two atoms of one element moves easily. So a species' gain of Bader electrons overstates what the hole draws from the slab, most of all where its atom is bonded to the surface. A bond here is a distance within about 0.4 Å of the sum of two covalent radii.", "scale": "The calculation gives only differences, so each functional is made to match one measured line of each element, which no shift depends on: Ge 3d5/2 at 36.85 eV in GeH4 gas (our estimate from the unresolved doublet's 36.9 eV in Perry and Jolly, 1973, on a later calibration); Ti 2p3/2 at 453.8 eV from the Fermi level in titanium (as given by the X-Ray Data Booklet); Si 2p3/2 at 107.1 eV in SiH4 gas (our estimate from the 107.3 eV that Ozaki et al., 2016 give for Si 2p, which we take for the doublet's centre).", "known_errors": "Our lab check was on faces of metals, clean and with atoms or small molecules. r²SCAN missed 19 measured shifts of the substrate's own top atoms by 0.07 eV on average, or 20% of their mean size (RPBE by 0.06 eV and PBEsol by 0.06 eV), and by 0.1 at most, and had the right sign in 15 of the 15 of 0.2 eV or more. It missed 34 binding energies by 0.20 eV on average, or 0.05% (RPBE by 0.26 eV and PBEsol by 0.27 eV), and by 0.7 at most. In a change of those from one species or surface to another it missed by 0.29 eV, or 23% of the changes' mean size. That met our own marks. It had no case like this one, with such a species on this sort of substrate, so these values' errors may be larger. The scale of Ti is set in a metallic crystal, and carries over to other materials less well. On such scales r²SCAN's binding energies of gases were off from measurements by -0.1 to +0.1 eV for Sn, -1.2 to -0.3 eV for Ti, -1.1 to -0.3 eV for Cr, +0.3 to +0.4 eV for Fe and +0.2 to +0.9 eV for Co (at most 0.3%), and no other element was tested. A distance between such a line and another element's has that error too, and shifts between like compounds should be surer. On the molecules by which we chose the PAW files, r²SCAN's shifts differed on average from those of all-electron PySCF, whose whole core relaxes, by 0.04 eV for Ge (1%; 5 molecules; 0.10 eV in the final-state part alone), 0.09 eV for Ti (3%; 3 molecules; 0.10 eV in the final-state part alone) and 0.18 eV for Si (7%; 6 molecules; 0.11 eV in the final-state part alone). In tests on Al, Cu or Ru, a line moved by 0.02 eV on average and 0.07 at most with the holes twice as far apart, at the same coverage (6 holes, in PBEsol); by 0.01 eV on average and 0.02 at most with a finer k-mesh (6 holes, in PBEsol); by 0.04 eV on average and 0.14 at most with a cutoff of 600 eV and exact projectors (6 holes, in r²SCAN). At the top of a tall species the holes' distance moved one by 0.11 eV. No thicker slab of a metal was tested. No shift of a surface species from a free molecule was checked against measurements, and such a one also has the error of the face's vacuum level. The lines are for this coverage, and include the field of the species in the other cells. In three PBEsol tests outside metals, a quarter of the coverage moved a line by 0.14 to 0.37 eV, or 14 to 27% of the species' change to the vacuum level. A line also depends on its structure: bonds 0.02 Å shorter moved one molecule's Hf 4f by 0.22 eV.", "substrate": {"about": "Its own lines are of a hole in a supercell of 108 atoms of the bulk crystal, at the slab's calculated lattice. The scales' crystals have lattices of their own, so even a pure metal's line can differ a little from the one that sets its scale.", "binding_energy_eV": {"Ti 2p3/2": {"r²SCAN": 453.35, "RPBE": 453.39, "PBEsol": 453.36}, "Si 2p3/2": {"r²SCAN": 98.97, "RPBE": 99.08, "PBEsol": 99.16}}, "clean_face's_work_function_eV": {"r²SCAN": 3.76, "RPBE": 3.66, "PBEsol": 3.84}, "work_function_with_the_species_in_r²SCAN_eV": 3.86}, "lines": [{"line": "Ge 3d5/2", "atom": "Ge1", "which_is": "Ge in GeH3, bonded to 3 H, and to Si and Ti of the surface", "atoms_like_it_with_itself": 1, "bond_lengths_ang": {"H": [1.54, 1.54, 1.65], "surface Si": [2.44], "surface Ti": [2.78]}, "height_over_the_clean_face's_outermost_heavy_atom_ang": 2.2, "binding_energy_eV": {"r²SCAN": 29.77, "RPBE": 29.82, "PBEsol": 29.78}, "shifts": [{"from": "free GeH4's Ge bonded to 4 H", "eV": {"r²SCAN": -3.32, "RPBE": -3.37, "PBEsol": -3.23}, "initial-state_part_in_r²SCAN_eV": 0.03, "final-state_part_in_r²SCAN_eV": -3.35}], "in_r²SCAN": {"bader_charge_without_and_with_the_hole_e": [0.63, 0.47], "species'_gain_of_bader_electrons_with_the_hole": 0.86, "correction_for_the_hole's_images_already_included_eV": -0.01}}, {"line": "Ti 2p3/2", "atom": "Ti2", "which_is": "surface Ti bonded to H and 8 Si, and to Ge of the species", "atoms_like_it_with_itself": 1, "bond_lengths_ang": {"H": [1.98], "Si": "2.54 to 2.84", "species Ge": [2.78]}, "height_over_the_clean_face's_outermost_heavy_atom_ang": 0.0, "binding_energy_eV": {"r²SCAN": 453.72, "RPBE": 453.73, "PBEsol": 453.7}, "shifts": [{"from": "the substrate's own line", "eV": {"r²SCAN": 0.37, "RPBE": 0.34, "PBEsol": 0.34}, "initial-state_part_in_r²SCAN_eV": 0.69, "final-state_part_in_r²SCAN_eV": -0.32}], "in_r²SCAN": {"bader_charge_without_and_with_the_hole_e": [1.25, 0.84], "correction_for_the_hole's_images_already_included_eV": 0.0}}, {"line": "Si 2p3/2", "atom": "Si3", "which_is": "surface Si bonded to 4 Ti, and to Ge of the species", "atoms_like_it_with_itself": 1, "bond_lengths_ang": {"Ti": [2.61, 2.76, 2.8, 2.84], "species Ge": [2.44]}, "height_over_the_clean_face's_outermost_heavy_atom_ang": 0.1, "binding_energy_eV": {"r²SCAN": 99.31, "RPBE": 99.39, "PBEsol": 99.5}, "shifts": [{"from": "the substrate's own line", "eV": {"r²SCAN": 0.34, "RPBE": 0.31, "PBEsol": 0.34}, "initial-state_part_in_r²SCAN_eV": 0.44, "final-state_part_in_r²SCAN_eV": -0.1}], "in_r²SCAN": {"bader_charge_without_and_with_the_hole_e": [-0.37, -0.93], "correction_for_the_hole's_images_already_included_eV": 0.0}}, {"line": "Ti 2p3/2", "atom": "Ti4", "which_is": "surface Ti bonded to H and 8 Si", "atoms_like_it_with_itself": 1, "bond_lengths_ang": {"H": [1.96], "Si": "2.55 to 2.98"}, "height_over_the_clean_face's_outermost_heavy_atom_ang": 0.0, "binding_energy_eV": {"r²SCAN": 453.89, "RPBE": 453.89, "PBEsol": 453.85}, "shifts": [{"from": "the substrate's own line", "eV": {"r²SCAN": 0.53, "RPBE": 0.5, "PBEsol": 0.49}, "initial-state_part_in_r²SCAN_eV": 0.86, "final-state_part_in_r²SCAN_eV": -0.33}], "in_r²SCAN": {"bader_charge_without_and_with_the_hole_e": [1.24, 0.84], "correction_for_the_hole's_images_already_included_eV": 0.0}}, {"line": "Si 2p3/2", "atom": "Si5", "which_is": "surface Si bonded to H, 2 Si and 4 Ti", "atoms_like_it_with_itself": 1, "bond_lengths_ang": {"H": [1.66], "Si": [2.52, 2.59], "Ti": [2.61, 2.63, 2.63, 2.97]}, "height_over_the_clean_face's_outermost_heavy_atom_ang": 0.0, "binding_energy_eV": {"r²SCAN": 99.49, "RPBE": 99.55, "PBEsol": 99.63}, "shifts": [{"from": "the substrate's own line", "eV": {"r²SCAN": 0.51, "RPBE": 0.47, "PBEsol": 0.48}, "initial-state_part_in_r²SCAN_eV": 0.59, "final-state_part_in_r²SCAN_eV": -0.08}], "in_r²SCAN": {"bader_charge_without_and_with_the_hole_e": [-0.05, -0.72], "correction_for_the_hole's_images_already_included_eV": 0.0}}], "agreement_of_the_functionals": {"shifts_whose_sign_they_agree_on": 5, "shifts_whose_sign_they_disagree_on": 0, "their_mean_span": "0.06 eV, or 6% of the shifts' mean size"}, "clean_face's_top_atoms'_binding_energies_in_r²SCAN_eV": ["Si bonded to 2 Si and 4 Ti, 0.1 Å deep: 99.04", "Ti bonded to 8 Si, 0.1 Å deep: 453.74", "Ti bonded to 10 Si, 2.2 Å deep: 453.35", "Ti bonded to 10 Si, 2.1 Å deep: 453.68", "Si bonded to 2 Si and 5 Ti, 2.2 Å deep: 99.11"], "structure": {"about": "In Å, with z along the outward normal. The atoms with lines are numbered, and the rest of the species and the slab's nearest atoms follow.", "cell_ang": [[12.547, 0.0, 0.0], [-1.763, 12.492, 0.0], [0.0, 0.0, 20.0]], "atoms": ["Ge1 0.00 0.00 0.00", "Ti2 -1.66 -0.01 -2.24", "Si3 1.13 -0.55 -2.09", "Ti4 3.04 1.48 -2.23", "Si5 5.57 0.76 -2.21", "H -1.63 0.08 -0.26", "H 0.06 -1.21 0.95", "H 0.25 1.27 0.82", "H 4.56 1.30 -1.00", "Si 6.04 -0.35 -4.42", "Si -2.05 1.29 -4.37", "Si 3.43 0.11 -4.34", "Si 2.48 2.75 -4.40", "Si -1.12 -1.35 -4.40", "Si 2.14 3.91 -2.28", "Si -4.39 0.68 -2.26", "Ti 0.69 0.69 -4.34", "Ti 5.17 2.26 -4.32", "Ti 6.57 -1.67 -2.30", "Si -0.67 -2.47 -2.29", "Si 3.91 -1.31 -2.19", "Si 1.54 -1.87 -4.40", "Ti 1.97 -3.17 -2.30", "Si 0.13 2.09 -2.35", "Si -2.50 2.66 -2.21", "Si -3.23 -2.38 -2.28", "Si 4.69 3.80 -2.32", "Ti 7.36 3.13 -2.28", "Ti -3.82 -0.84 -4.30", "Si 7.86 1.78 -4.41"]}, "run_times": ["the ground state of a slab in VASP, in PBEsol and then RPBE and then r²SCAN (101 atoms): 1,722 s on 16 vCPUs (Intel Xeon).", "a core hole of a slab in VASP, in PBEsol and then RPBE and then r²SCAN, 5 runs (101 atoms): 2,084 to 3,508 s each on 16 vCPUs (AMD EPYC, Intel Xeon)."]}